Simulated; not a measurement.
{"series": "Guests put into the same voids of amorphous Ta₄N, in which only the guest changes", "guest": "Ir", "host": "amorphous Ta₄N", "what": "One extra Ir atom, put in turn into each cell's roomiest void and the roomiest that lies 4.5 Å or more from that, and the lowest way that was found out of the place in which it comes to rest. That can be the site of a host atom, which it has pushed away. These are single hops, often uphill or with neighbours moving too, and not a path across the film.", "method": "Plane-wave PAW DFT in our DFT code, in neutral cells at the host's own lattice, with a Gaussian smearing of 0.1 eV and no vibrational terms. r²SCAN relaxed the atoms to about 0.025 eV/Å, and ran climbing-image elastic bands to 0.06, at the one k-point (¼, ¼, ¼) and without the program's default test that a top has only one unstable direction. Its energies are single points with a search for lower electronic states, on a shifted 2×2×2 mesh, with a smooth cutoff centred on 570 eV, and are extrapolated to no smearing. PBEsol and RPBE have the same structures, scaled to the host's volume in that functional, with no relaxation or search of their own, so a very low barrier can come out negative. They start from r²SCAN's state, or for a foreign guest from V to Ni afresh, with a moment on it.", "search": "The learned potential PET-MAD-S 1.6 let the guest fall, up to six times, to any lower state that it found within 2 Å or behind a barrier under 0.3 eV. It then pulled it in up to 16 directions until it rested in a well 2 Å or more away, and relaxed up to six of those paths. r²SCAN ran up to four of the lowest. From r²SCAN's start, another learned potential then made bands to up to 32 points around the guest, and r²SCAN ran up to three of the lowest. Where r²SCAN met a lower start, both searches proposed again from there, for up to six rounds in all. r²SCAN's lowest band from the last start that moves the guest 1.8 Å or more is given, with any that ends in a well preferred. In 2 of the voids a like guest's result pointed to a much lower path or site, so its path, or its whole structure with this guest in its place, was tried too, with more rounds from any lower start. ", "definitions": "The solution energy is the cell's with the guest, less the host's and that of an atom of the guest's element. Where the host relaxed to a lower state once the guest was taken out, that state is the reference (host_settled_by_eV). The barrier is the path's top over its start, and the top over the element is the sum of those two. Any settling of the glass along the path counts in its top and end. An element's reference is its crystal, relaxed in each functional: face-centred cubic Ir. A rate is (kT/h) exp(−barrier/kT), with that prefactor assumed, for a guest that is already at the start. It ignores the hop back, and so is no rate of diffusion. Neighbours lie within 0.45 Å of the sum of the two covalent radii. Charges and volumes are Bader's, and are null where the program warned of unstable basins at or beside the guest, and for Be, whose charges proved erratic. Moments are Hirshfeld's, and in a host that is otherwise no magnet a small one on the cell alone may be an artefact. atoms_near lists those within 3.6 Å of the guest, by their x, y and z from it in Å. band is at the one k-point, and gives each image's distance of the guest from its start in Å, and its energy in eV. Of the other bands, an unfinished one was usually stopped as too high, so its top is no saddle, and one to no well ends under 0.05 eV below its top. band's_warnings are the program's own codes. estimated_change_at_a_relaxed_volume_eV comes from the pressures and the bulk modulus, and isn't included in any value.", "lab_check": "This missed its check. It rests on three loose measurements of Cu's activation energy, with a mark of 25% on average. The last probably includes the energy of solution, and our mean top over the element is 58% under it. We found no value that we could use for amorphous Ta–N, Ta–Si–N, Ti–Si–N, W–N or a carbide. In 32 scored cases in metallic glasses the same barrier was on average 53% off, and too low in all. So these single hops' barriers and rates shouldn't be taken for those of long-range diffusion. No solution energy was checked.", "known_errors": "Sites differ, so in nitrides and carbides a case's mean solution energy has a standard error of about 0.24 eV (34% of its typical size), and its mean barrier one of 0.23 eV (18%). In other hosts those are 0.16 eV (26%) and 0.18 eV (16%). A missed path leaves a barrier too high, and a missed site leaves a solution energy too high and usually its barrier too low. A settling of the glass that no run exposed counts as binding, and leaves a solution energy too low. The later rounds of the search lowered the first round's top by over 0.1 eV in 161 of 791 voids. In 5% of hops the motion across the top is chiefly the host's, so the barrier of the guest's own step may differ. In 15 cases, a search twice as hard from another seed moved 90 solution energies by a mean of 0.24 eV (31% of their mean size): 22 down and 14 up by over 0.1 eV, and at worst by 2.0. It moved 88 barriers by a mean of 0.29 eV (22% of their mean size): 22 down and 24 up by over 0.1 eV, and at worst by 2.5. It moved those 15 cases' mean barriers by a mean of 0.16 eV (12% of their mean size). Going from the one k-point to the mesh moved 1309 barriers of voids and vacancies by a mean of 0.05 eV (5% of their mean size), and a 3×3×3 mesh then moved 16 voids' barriers by a mean of 0.02 eV (1% of their mean size). VASP's r²SCAN, on the same structures, differed from 23 barriers by a mean of 0.005 eV (0.5% of their mean size). The test of a top's order left 13 voids' barriers unchanged, 12 of them in metallic glasses. Three more, in trial cells of nitrides, gave no comparison, as the repeat found a lower start. No larger cell was tried.", "the_host": {"cells": "3 periodic cells with no surface, chosen from four or five for a low energy and no strong Bragg peak, though so small a cell can be partly ordered or demixed. Learned potentials quenched them from the melt (NEP89, under 1 GPa, at about 200 K/ps; PET-MAD-S 1.6 at about 300 K/ps), with springs to keep hot anions from pairing. The learned PET-MAD-S 1.6 annealed each briefly and kept whichever of 650 or more local disturbances, swaps of unlike atoms among them, lowered it, and r²SCAN relaxed it to about zero stress. Such a glass can still settle further, and a deposited film can be more porous, less pure or crystalline.", "atoms_in_a_cell": {"N": 20, "Ta": 80}, "in_r²SCAN_without_spin": {"density_g_cm3": 15.5, "one_cell's_rough_bulk_modulus_GPa": 220, "states_at_the_Fermi_level_per_eV_and_atom": 0.56, "mean_Bader_charges_e": {"N": -1.79, "Ta": 0.45}}}, "over_the_voids": {"solution_energy_eV": {"count": 6, "mean": {"r²SCAN": -1.62, "PBEsol": -1.44, "RPBE": -1.48}, "r²SCAN's_range": [-2.41, -0.08], "r²SCAN's_standard_error": 0.38, "methods'_agreement_beyond_0.05_eV": {"on_each_member's_sign": {"agree": 5, "disagree": 1}, "on_each_pair's_order": {"agree": 13, "disagree": 0, "too_close_to_tell": 2}}}, "barrier_eV": {"count": 6, "mean": {"r²SCAN": 2.5, "PBEsol": 2.5, "RPBE": 2.36}, "r²SCAN's_range": [0.88, 3.68], "r²SCAN's_standard_error": 0.41, "methods'_agreement_beyond_0.05_eV": {"on_each_member's_sign": {"agree": 6, "disagree": 0}, "on_each_pair's_order": {"agree": 14, "disagree": 0, "too_close_to_tell": 1}}}, "top_over_the_element_eV": {"count": 6, "mean": {"r²SCAN": 0.88, "PBEsol": 1.06, "RPBE": 0.89}, "r²SCAN's_range": [0.13, 2.8], "r²SCAN's_standard_error": 0.4, "methods'_agreement_beyond_0.05_eV": {"on_each_member's_sign": {"agree": 6, "disagree": 0}, "on_each_pair's_order": {"agree": 14, "disagree": 0, "too_close_to_tell": 1}}}}, "voids": [{"cell": 1, "solution_energy_eV": {"r²SCAN": -2.28, "PBEsol": -2.16, "RPBE": -2.11}, "barrier_eV": {"r²SCAN": 2.52, "PBEsol": 2.76, "RPBE": 2.43}, "top_over_the_element_eV": {"r²SCAN": 0.24, "PBEsol": 0.6, "RPBE": 0.32}, "end_over_start_eV": {"r²SCAN": 2.01, "PBEsol": 2.04, "RPBE": 1.92}, "log10_of_the_hop's_rate_per_s": {"100 °C": {"r²SCAN": -21.1, "PBEsol": -24.4, "RPBE": -19.9, "spread": 4.5}, "400 °C": {"r²SCAN": -5.7, "PBEsol": -7.5, "RPBE": -5.0, "spread": 2.5}}, "in_r²SCAN": {"start's_distance_from_the_void_Å": 0.8, "at_the_start": {"neighbours": {"Ta": {"count": 11, "shortest_Å": 2.57, "mean_Å": 2.89}}, "charge_e": -1.99, "volume_Å³": 22.4, "moment_μB": 0.0, "atoms_near": "Ta -1.17 -2.11 0.87; Ta 1.26 2.10 0.94; Ta 2.58 -0.30 -0.36; Ta -1.10 0.20 -2.40; Ta -1.49 2.32 -0.04; Ta 0.69 -1.98 -2.09; Ta -1.22 0.54 2.73; Ta -3.05 0.00 -0.33; Ta 1.25 -1.04 2.62; Ta 1.09 2.27 -1.97; N 0.99 1.04 2.88; Ta 1.58 -2.83 0.32; N -2.76 1.26 1.30; N 2.23 -0.38 -2.41; N -0.81 -1.59 2.92; N 0.26 3.47 -0.38"}, "host_atoms_displaced_over_1_Å_at_the_start": {"N": 2}, "rise_in_the_cell's_pressure_on_insertion_GPa": 1.58, "estimated_change_at_a_relaxed_volume_eV": {"solution_energy": -0.05, "barrier": -0.12}, "at_the_top": {"neighbours": {"Ta": {"count": 10, "shortest_Å": 2.43, "mean_Å": 2.9}}, "charge_e": -1.83, "volume_Å³": 23.3, "moment_μB": 0.0, "atoms_near": "Ta -0.19 2.27 -0.85; Ta 1.71 -0.91 1.50; Ta -2.49 -0.11 -0.91; Ta -0.83 -2.43 -0.68; Ta 0.00 1.70 2.20; Ta -0.42 -0.38 -2.83; Ta 2.48 0.84 -1.49; N 1.29 -2.89 0.05; Ta 2.47 2.02 1.07; Ta 2.14 -2.08 -1.63; Ta -2.47 2.04 1.14; N -0.93 3.30 0.87"}, "moving_most_across_the_top": "the guest", "at_the_end": {"neighbours": {"Ta": {"count": 11, "shortest_Å": 2.48, "mean_Å": 2.95}}, "charge_e": -2.0, "volume_Å³": 23.1, "moment_μB": 0.0}, "jump_Å": 3.4, "neighbours_left_behind": 6, "other_atoms_that_moved_over_1_Å": ["N 2.5", "Ta 1.2"], "band": [[0.0, 0.0], [0.1, 1.46], [0.1, 1.99], [0.1, 0.64], [0.2, 0.03], [0.4, 0.73], [1.0, 2.23], [1.9, 2.64], [2.8, 2.07], [2.9, 2.02], [3.4, 1.97]], "band's_warnings": ["neb_end_point"], "other_bands'_tops_eV": ["3.41", "3.83", "2.92 (unfinished)", "3.80 (unfinished)"], "moved_with_spin": false, "rise_in_the_cell's_pressure_from_start_to_top_GPa": 1.22}}, {"cell": 1, "solution_energy_eV": {"r²SCAN": -2.25, "PBEsol": -2.03, "RPBE": -2.03}, "barrier_eV": {"r²SCAN": 2.73, "PBEsol": 2.77, "RPBE": 2.55}, "top_over_the_element_eV": {"r²SCAN": 0.48, "PBEsol": 0.74, "RPBE": 0.52}, "end_over_start_eV": {"r²SCAN": 1.65, "PBEsol": 1.56, "RPBE": 1.72}, "log10_of_the_hop's_rate_per_s": {"100 °C": {"r²SCAN": -24.0, "PBEsol": -24.5, "RPBE": -21.6, "spread": 2.9}, "400 °C": {"r²SCAN": -7.3, "PBEsol": -7.6, "RPBE": -6.0, "spread": 1.6}}, "in_r²SCAN": {"start's_distance_from_the_void_Å": 0.8, "at_the_start": {"neighbours": {"Ta": {"count": 11, "shortest_Å": 2.6, "mean_Å": 2.93}}, "charge_e": -1.9, "volume_Å³": 22.9, "moment_μB": 0.0, "atoms_near": "Ta 1.09 -0.19 2.35; Ta -2.17 1.48 0.00; Ta 1.66 0.09 -2.08; Ta -2.07 -1.73 0.14; Ta 1.48 2.27 -0.15; Ta -0.75 1.64 -2.32; Ta 1.81 -2.38 -0.17; Ta 3.08 -0.03 0.45; Ta -1.99 -0.19 2.40; N -0.42 -3.12 0.09; Ta -0.54 2.68 1.91; Ta -0.39 -2.71 -2.01; N 1.65 -2.15 -2.28"}, "host_atoms_displaced_over_1_Å_at_the_start": {"N": 3, "Ta": 2}, "rise_in_the_cell's_pressure_on_insertion_GPa": 1.0, "estimated_change_at_a_relaxed_volume_eV": {"solution_energy": -0.02, "barrier": -0.05}, "at_the_top": {"neighbours": {"Ta": {"count": 11, "shortest_Å": 2.44, "mean_Å": 2.88}}, "charge_e": -1.94, "volume_Å³": 21.6, "moment_μB": 0.0, "atoms_near": "Ta 1.65 1.43 -1.10; Ta -1.24 -2.11 -0.65; Ta -1.06 1.77 1.48; Ta 0.99 -1.51 1.79; Ta -2.45 0.56 -0.64; Ta -2.07 -1.22 1.80; Ta 2.83 -1.07 -0.23; Ta -0.91 0.54 -2.91; Ta 1.42 -1.06 -2.70; Ta 2.10 1.08 2.31; Ta -0.63 3.13 -1.18"}, "moving_most_across_the_top": "the guest", "at_the_end": {"neighbours": {"Ta": {"count": 11, "shortest_Å": 2.6, "mean_Å": 2.93}}, "charge_e": -1.97, "volume_Å³": 23.2, "moment_μB": 0.0}, "jump_Å": 2.92, "neighbours_left_behind": 5, "other_atoms_that_moved_over_1_Å": ["Ta 2.2", "Ta 2.1", "Ta 2.0", "Ta 1.9"], "band": [[0.0, 0.0], [0.1, 0.09], [0.3, 0.58], [0.8, 2.18], [1.3, 2.69], [1.8, 2.37], [2.1, 2.26], [2.6, 2.11], [2.8, 2.29], [2.9, 1.92], [2.9, 1.62]], "other_bands'_tops_eV": ["3.41 (unfinished)", "3.41 (unfinished)", "4.14 (unfinished)", "4.27 (unfinished)", "4.51 (unfinished)"], "proposed_paths_that_gave_no_band": 1, "moved_with_spin": false, "rise_in_the_cell's_pressure_from_start_to_top_GPa": 0.81}}, {"cell": 2, "solution_energy_eV": {"r²SCAN": -0.88, "PBEsol": -0.87, "RPBE": -0.81}, "barrier_eV": {"r²SCAN": 3.68, "PBEsol": 3.72, "RPBE": 3.49}, "top_over_the_element_eV": {"r²SCAN": 2.8, "PBEsol": 2.85, "RPBE": 2.68}, "end_over_start_eV": {"r²SCAN": 1.23, "PBEsol": 1.34, "RPBE": 1.2}, "log10_of_the_hop's_rate_per_s": {"100 °C": {"r²SCAN": -36.8, "PBEsol": -37.3, "RPBE": -34.2, "spread": 3.1}, "400 °C": {"r²SCAN": -14.4, "PBEsol": -14.7, "RPBE": -13.0, "spread": 1.7}}, "in_r²SCAN": {"start's_distance_from_the_void_Å": 0.9, "at_the_start": {"neighbours": {"Ta": {"count": 10, "shortest_Å": 2.5, "mean_Å": 2.86}}, "charge_e": -1.92, "volume_Å³": 22.8, "moment_μB": 0.0, "atoms_near": "Ta 0.35 2.45 0.37; Ta -1.30 -2.11 0.57; Ta -0.06 -1.40 -2.25; Ta 1.68 -2.09 -0.24; Ta -1.81 0.81 1.85; Ta 2.75 0.71 -0.09; Ta -1.67 1.71 -1.55; N -0.63 0.41 -2.99; Ta 1.10 1.65 -2.43; Ta -3.10 -0.58 -0.82; N 2.45 0.91 2.11; Ta 2.21 -1.12 2.34; N -0.52 0.94 3.42; N -2.17 -1.30 2.54"}, "host_atoms_displaced_over_1_Å_at_the_start": {"N": 2}, "rise_in_the_cell's_pressure_on_insertion_GPa": 1.91, "estimated_change_at_a_relaxed_volume_eV": {"solution_energy": -0.08, "barrier": -0.12}, "at_the_top": {"neighbours": {"Ta": {"count": 10, "shortest_Å": 2.46, "mean_Å": 2.87}}, "charge_e": -1.84, "volume_Å³": 22.4, "moment_μB": 0.0, "atoms_near": "Ta 1.98 -1.43 -0.34; Ta -1.63 -0.11 -1.89; Ta -0.51 2.18 1.22; Ta -2.06 -0.21 1.57; Ta -0.90 -2.61 0.24; Ta 1.27 0.33 -2.47; Ta 2.29 1.90 0.18; N 0.57 2.93 -0.57; Ta -0.09 -1.58 2.86; Ta -1.23 2.66 -1.59; N 0.95 -3.19 -0.77; N 3.07 -0.16 -1.56; Ta 0.27 -2.28 -2.62"}, "moving_most_across_the_top": "the guest", "at_the_end": {"neighbours": {"N": {"count": 1, "shortest_Å": 2.2, "mean_Å": 2.2}, "Ta": {"count": 11, "shortest_Å": 2.69, "mean_Å": 2.92}}, "charge_e": -1.48, "volume_Å³": 21.2, "moment_μB": 0.0}, "jump_Å": 4.26, "neighbours_left_behind": 7, "other_atoms_that_moved_over_1_Å": ["Ta 2.6", "Ta 2.4"], "band": [[0.0, 0.0], [0.1, 0.98], [0.2, 0.03], [0.6, 0.89], [1.6, 2.04], [2.7, 3.79], [3.3, 3.54], [4.0, 2.48], [4.3, 1.17], [4.3, 1.35], [4.3, 1.32]], "band's_warnings": ["neb_end_point"], "other_bands'_tops_eV": ["3.79", "3.79", "4.33 (unfinished)", "5.17 (unfinished)"], "moved_with_spin": false, "rise_in_the_cell's_pressure_from_start_to_top_GPa": 1.09}}, {"cell": 2, "solution_energy_eV": {"r²SCAN": -2.41, "PBEsol": -2.17, "RPBE": -2.21}, "barrier_eV": {"r²SCAN": 3.26, "PBEsol": 3.12, "RPBE": 3.0}, "top_over_the_element_eV": {"r²SCAN": 0.85, "PBEsol": 0.95, "RPBE": 0.79}, "end_over_start_eV": {"r²SCAN": 2.69, "PBEsol": 2.61, "RPBE": 2.48}, "log10_of_the_hop's_rate_per_s": {"100 °C": {"r²SCAN": -31.1, "PBEsol": -29.3, "RPBE": -27.6, "spread": 3.5}, "400 °C": {"r²SCAN": -11.3, "PBEsol": -10.2, "RPBE": -9.3, "spread": 2.0}}, "in_r²SCAN": {"start's_distance_from_the_void_Å": 0.4, "at_the_start": {"neighbours": {"Ta": {"count": 11, "shortest_Å": 2.51, "mean_Å": 2.85}}, "charge_e": -2.17, "volume_Å³": 22.0, "moment_μB": 0.0, "atoms_near": "Ta -2.34 -0.60 0.68; Ta 1.91 -0.04 -1.78; Ta -0.33 -2.24 -1.37; Ta 1.68 -1.87 0.94; Ta -0.96 2.11 1.35; Ta 2.17 1.19 1.14; Ta 0.62 2.69 -0.76; Ta -2.24 1.41 -1.15; Ta 0.43 -0.20 2.88; Ta -0.38 1.02 -3.15; Ta -1.05 -2.86 1.75"}, "host_atoms_displaced_over_1_Å_at_the_start": {}, "rise_in_the_cell's_pressure_on_insertion_GPa": 1.68, "estimated_change_at_a_relaxed_volume_eV": {"solution_energy": -0.06, "barrier": -0.1}, "at_the_top": {"neighbours": {"Ta": {"count": 8, "shortest_Å": 2.47, "mean_Å": 2.73}}, "charge_e": null, "moment_μB": 0.0, "atoms_near": "Ta 1.32 -1.78 -1.09; Ta 1.46 -0.54 1.97; Ta -1.57 0.46 1.94; Ta -0.76 2.44 -0.43; Ta -1.00 -0.42 -2.50; Ta 1.42 1.35 -2.04; Ta -2.85 -0.20 -0.45; N -0.78 1.65 -2.47; Ta 3.20 0.84 0.15"}, "moving_most_across_the_top": "the guest", "at_the_end": {"neighbours": {"Ta": {"count": 9, "shortest_Å": 2.44, "mean_Å": 2.76}}, "charge_e": -2.06, "volume_Å³": 22.9, "moment_μB": 0.0}, "jump_Å": 3.05, "neighbours_left_behind": 7, "other_atoms_that_moved_over_1_Å": ["Ta 2.1", "Ta 1.8"], "band": [[0.0, 0.0], [0.2, 0.3], [0.4, 0.95], [0.6, 1.38], [0.7, 1.57], [1.0, 1.9], [1.5, 2.98], [2.0, 3.4], [2.4, 3.27], [2.8, 2.95], [3.0, 2.79]], "other_bands'_tops_eV": ["3.40", "3.71 (unfinished)", "3.75 (unfinished)", "3.77 (unfinished)"], "moved_with_spin": false, "rise_in_the_cell's_pressure_from_start_to_top_GPa": 0.98}}, {"cell": 3, "solution_energy_eV": {"r²SCAN": -1.82, "PBEsol": -1.58, "RPBE": -1.65}, "barrier_eV": {"r²SCAN": 1.96, "PBEsol": 1.87, "RPBE": 1.9}, "top_over_the_element_eV": {"r²SCAN": 0.13, "PBEsol": 0.29, "RPBE": 0.25}, "end_over_start_eV": {"r²SCAN": 0.9, "PBEsol": 0.82, "RPBE": 0.9}, "log10_of_the_hop's_rate_per_s": {"100 °C": {"r²SCAN": -13.5, "PBEsol": -12.4, "RPBE": -12.7, "spread": 1.1}, "400 °C": {"r²SCAN": -1.5, "PBEsol": -0.9, "RPBE": -1.1, "spread": 0.6}}, "in_r²SCAN": {"start's_distance_from_the_void_Å": 0.3, "at_the_start": {"neighbours": {"Ta": {"count": 10, "shortest_Å": 2.52, "mean_Å": 2.77}}, "charge_e": -2.08, "volume_Å³": 21.2, "moment_μB": 0.0, "atoms_near": "Ta -2.02 0.24 1.49; Ta -1.09 -2.25 -0.47; Ta -0.13 -0.02 -2.54; Ta 0.03 2.20 1.35; Ta 1.79 1.67 -1.10; Ta -0.05 -1.69 2.18; Ta 2.46 -0.02 1.43; Ta 1.80 -2.18 -0.49; N 2.88 -0.22 -0.66; Ta -2.68 0.28 -1.57; Ta -1.17 2.76 -1.12; N 0.35 2.13 -2.54"}, "host_atoms_displaced_over_1_Å_at_the_start": {}, "rise_in_the_cell's_pressure_on_insertion_GPa": 1.9, "estimated_change_at_a_relaxed_volume_eV": {"solution_energy": -0.08, "barrier": 0.01}, "at_the_top": {"neighbours": {"Ta": {"count": 10, "shortest_Å": 2.52, "mean_Å": 2.94}}, "charge_e": -1.83, "volume_Å³": 23.6, "moment_μB": 0.0, "atoms_near": "Ta -0.14 1.63 -1.91; Ta -2.48 0.49 0.00; Ta -0.98 -1.90 1.41; Ta 1.76 2.03 0.55; Ta 0.99 -2.40 -1.32; Ta 1.91 -1.90 1.27; N 2.82 0.14 1.10; Ta 2.87 -0.03 -1.03; Ta -2.11 -2.08 -1.38; Ta -1.34 3.04 0.53; N 0.39 3.37 -0.61; Ta -1.83 0.55 2.93; N 0.40 -3.51 0.56"}, "moving_most_across_the_top": "the guest", "at_the_end": {"neighbours": {"Ta": {"count": 10, "shortest_Å": 2.6, "mean_Å": 2.84}}, "charge_e": -2.17, "volume_Å³": 23.7, "moment_μB": 0.0}, "jump_Å": 2.72, "neighbours_left_behind": 5, "other_atoms_that_moved_over_1_Å": ["Ta 2.2", "Ta 1.7", "N 1.1"], "band": [[0.0, 0.0], [0.2, 0.5], [0.5, 1.04], [0.6, 1.05], [1.1, 1.29], [1.7, 2.02], [2.3, 1.7], [2.5, 1.47], [2.6, 1.12], [2.7, 1.11], [2.7, 0.84]], "other_bands'_tops_eV": ["2.02", "2.81 (unfinished)", "2.88 (unfinished)"], "moved_with_spin": false, "rise_in_the_cell's_pressure_from_start_to_top_GPa": -0.08}}, {"cell": 3, "solution_energy_eV": {"r²SCAN": -0.08, "PBEsol": 0.15, "RPBE": -0.06}, "barrier_eV": {"r²SCAN": 0.88, "PBEsol": 0.76, "RPBE": 0.81}, "top_over_the_element_eV": {"r²SCAN": 0.8, "PBEsol": 0.9, "RPBE": 0.76}, "end_over_start_eV": {"r²SCAN": 0.29, "PBEsol": 0.21, "RPBE": 0.26}, "log10_of_the_hop's_rate_per_s": {"100 °C": {"r²SCAN": 1.0, "PBEsol": 2.7, "RPBE": 1.9, "spread": 1.7}, "400 °C": {"r²SCAN": 6.5, "PBEsol": 7.5, "RPBE": 7.0, "spread": 1.0}}, "in_r²SCAN": {"start's_distance_from_the_void_Å": 1.1, "at_the_start": {"neighbours": {"Ta": {"count": 10, "shortest_Å": 2.43, "mean_Å": 2.85}}, "charge_e": -2.05, "volume_Å³": 23.0, "moment_μB": 0.0, "atoms_near": "Ta -0.06 1.57 -1.85; Ta 1.40 0.28 2.09; Ta -1.54 -1.90 0.76; Ta 2.30 -0.28 -1.21; Ta -0.85 -1.85 -1.91; Ta -1.15 2.66 0.47; Ta -2.80 0.34 -0.83; N -2.75 -0.23 1.32; Ta 1.95 -2.36 0.81; Ta -1.08 0.68 2.96; Ta 2.30 2.27 0.46; N 0.07 -3.09 1.48"}, "host_atoms_displaced_over_1_Å_at_the_start": {"N": 1}, "rise_in_the_cell's_pressure_on_insertion_GPa": 2.51, "estimated_change_at_a_relaxed_volume_eV": {"solution_energy": -0.14, "barrier": -0.01}, "at_the_top": {"neighbours": {"Ta": {"count": 9, "shortest_Å": 2.49, "mean_Å": 2.87}}, "charge_e": -1.7, "volume_Å³": 22.7, "moment_μB": 0.0, "atoms_near": "Ta -1.01 -1.04 -2.02; Ta -1.67 1.64 0.87; Ta 2.00 -1.56 -0.66; Ta 2.23 1.15 1.02; Ta 1.18 -0.96 2.34; Ta -0.95 -2.47 1.05; N 0.48 2.50 1.35; Ta 2.41 0.99 -1.79; Ta -3.19 -0.91 -0.33; Ta 0.74 3.24 -0.64; N -2.71 -1.43 1.75"}, "moving_most_across_the_top": "the guest", "at_the_end": {"neighbours": {"Ta": {"count": 9, "shortest_Å": 2.48, "mean_Å": 2.79}}, "charge_e": -2.02, "volume_Å³": 23.1, "moment_μB": 0.0}, "jump_Å": 2.4, "neighbours_left_behind": 6, "other_atoms_that_moved_over_1_Å": ["Ta 1.9", "Ta 1.1"], "band": [[0.0, 0.0], [0.0, 0.2], [0.1, 0.9], [0.1, 0.82], [0.2, 0.66], [0.3, 0.63], [0.5, 0.75], [0.8, 0.9], [1.4], [2.1, 0.45], [2.4, 0.32]], "other_bands'_tops_eV": ["0.99", "1.05", "1.08", "1.27 (unfinished)", "1.27 (unfinished)", "2.02 (unfinished)"], "moved_with_spin": false, "rise_in_the_cell's_pressure_from_start_to_top_GPa": 0.09}}], "run_times": ["a search for paths on the learned potential PET-MAD-S 1.6 (101 atoms): 4,329 s on 16 vCPUs (AMD EPYC).", "r²SCAN relaxations and elastic bands in our DFT code, for a guest in a void, 14 runs (101 atoms): 56 to 163 s each on one H200.", "searches for saddles and their ends with a learned potential, and not DFT, 9 runs (101 atoms): 65 to 162 s each on one shared H100.", "searches for lower electronic states, and single points in r²SCAN, PBEsol and RPBE, in our DFT code, 4 runs (101 atoms): 143 to 188 s each on one H200.", "r²SCAN relaxations and elastic bands in our DFT code, for a guest in a void, 7 runs (101 atoms): 45 to 138 s each on one H100.", "a search for paths on the learned potential PET-MAD-S 1.6, 3 runs (101 atoms): 1,097 to 1,707 s each on 4 vCPUs (AMD EPYC, Intel Xeon).", "searches for lower electronic states, and single points in r²SCAN, PBEsol and RPBE, in our DFT code, 2 runs (101 atoms): 156 to 187 s each on one H100.", "r²SCAN relaxation of an element's crystal in our DFT code (1 atoms): 9 s on 8 vCPUs (AMD EPYC).", "PBEsol relaxation of an element's crystal in our DFT code (1 atoms): 7 s on 8 vCPUs (AMD EPYC).", "RPBE relaxation of an element's crystal in our DFT code (1 atoms): 7 s on 8 vCPUs (AMD EPYC).", "searches for lower electronic states, and single points in r²SCAN, PBEsol and RPBE, in our DFT code, 3 runs (100 atoms): 2,061 to 2,360 s each on 16 vCPUs (AMD EPYC, Intel Xeon)."]}